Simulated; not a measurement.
{"formula": "TiCoPt2", "space_group": "I4/mmm", "property": "magnetic ground state among collinear orders", "method": {"name": "r²SCAN", "program": "dft", "known_error": "On metals of V to Ni other than oxides and halides in our tests, it told rightly whether a magnet has a net moment or is an antiferromagnet in 82 of 96, made strong magnets' net moments 14% too large on average, and gave moments to 13 of 22 that have no magnetic order. Its competing phases and elements may have used any of our builds. Put on one zero, their energies agreed within 0.13 meV per atom in nine of ten, but about one magnetic run in fifty ended in another state."}, "notes": ["The moments are spins alone, and a site's is that within a sphere whose radius is about 0.4 of its atom's shortest bond.", "The values with spin–orbit coupling rest on a further run, with no atom moved and the spins started along c. All the others leave it out.", "The polarisation is averaged over about 0.1 eV.", "Moments that are too large can reverse the polarisation's sign, as they do in iron.", "In our tests r²SCAN made most magnetic metals' net moments too large, a few by over half. A weak moment can be several times too large, and even a large one may not be real."], "caution": "Some of these results are doubtful; see the notes after them.", "values": {"magnetic_order": "ferromagnetic", "kind_of_order_is_decided_in_this_method": true, "net_moment_μB_per_formula_unit": 1.8, "magnetisation_T": 0.37, "site_moments_μB": {"Ti": -0.23, "Co": 1.95, "Pt": 0.13}, "spin_polarisation_at_fermi_level_percent": 1, "with_spin_orbit": {"sizes_of_spin_moments_μB": {"Ti": 0.22, "Co": 1.93}, "net_spin_moment_μB_per_formula_unit": 1.78}, "without_it_on_the_same_k_points": {"sizes_of_spin_moments_μB": {"Ti": 0.23, "Co": 1.95}, "net_spin_moment_μB_per_formula_unit": 1.78}, "list_of_orders": [{"order": "parallel spins", "energy_meV_per_magnetic_atom": 0}, {"order": "spins opposed in half of the Co–Co pairs at 3.86 Å and 1/4 at 4.68 Å", "energy_meV_per_magnetic_atom": 72}, {"order": "spins opposed in all of the Co–Co pairs at 3.86 Å and half at 4.68 Å", "energy_meV_per_magnetic_atom": 73}, {"order": "spins opposed in none of the Co–Co pairs at 3.86 Å and all at 4.68 Å", "energy_meV_per_magnetic_atom": 111}]}, "structure": {"cell": {"a": 3.853, "c": 7.628}, "sites": [["Ti", "2a", 0, 0, 0], ["Co", "2b", 0, 0, 0.5], ["Pt", "4d", 0, 0.5, 0.25]], "relaxed_in": "r²SCAN", "starting_structure": "a calculated one from the Alexandria database"}, "ground_state": {"method": "r²SCAN", "program": "dft", "energy_above_hull_meV_per_atom": 0}, "notes_on_the_results": {"notes": ["By their coarse meshes of k-points, the list's energies can be several meV off.", "This is the lowest state found from seven collinear starts. The list's distances and energies, per Co, are from rougher runs with fewer k-points, on the structure relaxed from parallel spins. With the two compared states relaxed and with the full k-points, the best other state (spins opposed in all of the pairs at 3.86 Å and half at 4.68 Å) lies 69 meV per Co higher. The list leaves out further states, from +115 up."]}}